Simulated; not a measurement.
{"material": "La₀.₅Y₀.₅InO₃/LaInO₃ on LaInO₃(001)", "family": "junctions of perovskite oxides", "design": {"substrate": "LaInO3", "face": "001", "first": "La0.5Y0.5InO3", "second": "LaInO3"}, "junction": "La₀.₅Y₀.₅InO₃/LaInO₃ on LaInO₃(001)", "structure": "perovskite", "substrate": "LaInO₃", "face": "(001)", "method": {"program": "dft", "version": "0.2.0 for most permittivities and relaxations of superlattices", "settings": "PAW at 520 eV. Each layer is relaxed in r²SCAN as a strained bulk crystal. Its band edges are those of a dielectric-dependent hybrid, which is PBE0 with its share of exact exchange set once to the inverse of the layer's electronic permittivity in r²SCAN. r²SCAN adds the shifts from a finer k-mesh and from spin–orbit coupling. The potentials at the atoms of an r²SCAN superlattice line up the two layers, whose middles are held while the interfaces relax, and the barriers are the mean of its two interfaces'."}, "check_against_measurements": {"summary": "The barrier for holes was compared with five measured junctions (Schafranek et al., 2011; Treske et al., 2015; Baniecki et al., 2017; Kim et al., 2019; Hoffmann et al., 2026), which are too few for a verdict. Two of the five are photoemission values that their authors think 0.3 and 0.4 eV too small, and two more junctions were left out since laboratories disagree. Its mean error was 0.58 eV in a value, more than the measured values' mean size of 0.34 eV, and 0.43 eV in a change between two junctions, which beats predicting no change (0.73 eV) only through one of the five. Two barriers calculated as 1.1 eV were measured as 0.16 and 0.30 eV, and one calculated as −0.54 eV as 0.15 eV. HSE06, which hadn't been chosen beforehand, did better on the same five, with 0.37 eV in a value and 0.16 eV in a change. The barrier for electrons did worse than predicting no change, with a mean error of 1.2 eV on six junctions, whose values were derived from valence offsets and gaps, or from tunnelling fits that their authors call underestimates (Kim et al., 2017 and 2019; Cho et al., 2021). Alloys and the gaps are unchecked.", "properties": {"barrier for holes": {"bar": "missed, with too few cases, an error in a change of 0.43 eV, against a bar of 0.35 and 0.73 for predicting no change, and an error in a value of 0.58 eV, against a bar of 0.17", "least_change_taken_as_resolved": "0.75 eV"}}, "failed": {"barrier for electrons": "an error in a change of 0.83 eV, against a bar of 0.13 and 0.27 for predicting no change"}}, "warnings": "An alloy is one small ordered cell, the interfaces are undoped, and the atoms don't vibrate. Whether a layer could be grown, or would relax its strain, separate or take another structure, is untested. Each bulk layer keeps a centre of inversion, so a ferroelectric is calculated unpolarised. The superlattice's free planes can polarise. In five junctions with a titanate, barring their moves in the plane changed the r²SCAN line-up by up to 0.05 eV. Relaxed in the DFT code's r²SCAN, eleven alloys' lattice constants lay from 0.1% below to 0.8% above the interpolated ones, so an alloy's strains can be out by that much. Two B cations in equal amounts are in rock-salt order, whose gap may be far from a random alloy's. The layers share an AO plane at one interface and a BO₂ plane at the other, and the barriers are the mean of the two. Those planes leave no charge even where the cations' valences differ, so any electron gas is left out.", "definitions": "The barrier for electrons is the second layer's conduction edge less the first's, and that for holes is the first's valence edge less the second's. Of the four methods, the last is the result, and the only one that the check against measurements speaks of. The substrate only sets the lattice in the plane. Strain is positive under tension, against a lattice that in an alloy is interpolated linearly between calculated ones.", "barriers_from_the_first_layer_into_the_second_eV": {"r²SCAN": {"electrons": 0.2, "holes": -0.047}, "HSE06": {"electrons": 0.207, "holes": -0.052}, "dielectric-dependent hybrid": {"electrons": 0.192, "holes": -0.08}, "that hybrid with spin–orbit coupling": {"electrons": 0.193, "holes": -0.081}}, "calculated_alignment": "between straddling and staggered, as one barrier is under 0.1 eV", "layers": [{"material": "La₀.₅Y₀.₅InO₃", "is_an_ordered_model_of_an_alloy": true, "strains_along_the_cell_vectors_in_the_plane_percent": [1.42, 1.42], "principal_strains_in_the_plane_percent": [1.42, 1.42], "strain_along_the_growth_percent": -1.12, "mean_bonds_A": {"In–O": 2.18}, "mean_B_O_B_angles_degrees": {"in the plane": 142.1, "across the plane": 135.6}, "electronic_permittivity_r2scan": 4.39, "share_of_exact_exchange": 0.228, "orbitals_of_the_edges_r2scan": {"valence": {"O 2p": 0.946, "In 4d": 0.047}, "conduction": {"O 2s": 0.252, "O 2p": 0.155, "In 5s": 0.333, "La 5s": 0.01, "La 6s": 0.142, "Y 4s": 0.006, "Y 5s": 0.098}}, "gap_eV": {"r²SCAN": 3.33, "HSE06": 4.144, "dielectric-dependent hybrid": 4.668, "that hybrid with spin–orbit coupling": 4.668}, "structure_before_relaxing_A": {"symbols": ["O", "O", "O", "O", "O", "O", "O", "O", "O", "O", "O", "O", "In", "In", "In", "In", "La", "Y", "La", "Y"], "cell": [[5.839, 0.0, 0.0], [0.0, 5.839, 0.0], [0.0, 0.0, 8.073201]], "positions": [[1.313775, 1.605725, -0.201821], [4.233275, 1.313775, 0.201821], [1.605725, 4.525225, -0.201821], [4.525225, 4.233275, 0.201821], [0.291963, 0.0, 2.0183], [2.627537, 2.9195, 2.0183], [1.313775, 1.605725, 4.238421], [4.233275, 1.313775, 3.83478], [1.605725, 4.525225, 4.238421], [4.525225, 4.233275, 3.83478], [-0.291963, 0.0, 6.054901], [3.211463, 2.9195, 6.054901], [0.0, 0.0, 0.0], [2.9195, 2.9195, 0.0], [0.0, 0.0, 4.0366], [2.9195, 2.9195, 4.0366], [2.9195, 0.0, 2.0183], [0.0, 2.9195, 2.0183], [2.9195, 0.0, 6.054901], [0.0, 2.9195, 6.054901]]}, "structure_after_relaxing_A": {"symbols": ["O", "O", "O", "O", "O", "O", "O", "O", "O", "O", "O", "O", "In", "In", "In", "In", "La", "Y", "La", "Y"], "cell": [[5.839, 0.0, 0.0], [0.0, 5.839, 0.0], [0.0, 0.0, 8.050614]], "positions": [[1.097205, 1.829619, 7.503336], [4.054745, 1.143091, 0.48579], [1.784255, 4.695909, 7.564824], [4.741795, 4.009381, 0.547278], [0.659525, 0.415564, 2.012653], [2.097197, 3.188089, 2.012653], [1.097205, 1.829619, 4.572585], [4.054745, 1.143091, 3.539517], [1.784255, 4.695909, 4.511097], [4.741795, 4.009381, 3.478029], [5.179475, -0.415564, 6.03796], [3.741803, 2.650911, 6.03796], [0.0, 0.0, 0.0], [2.9195, 2.9195, 0.0], [0.0, 0.0, 4.025307], [2.9195, 2.9195, 4.025307], [2.972176, -0.308445, 2.012653], [-0.088195, 2.6081, 2.012653], [2.866824, 0.308445, 6.03796], [0.088195, 3.2309, 6.03796]]}}, {"material": "LaInO₃", "is_an_ordered_model_of_an_alloy": false, "strains_along_the_cell_vectors_in_the_plane_percent": [0.0, 0.0], "principal_strains_in_the_plane_percent": [-0.0, -0.0], "strain_along_the_growth_percent": -0.03, "mean_bonds_A": {"In–O": 2.169}, "mean_B_O_B_angles_degrees": {"in the plane": 145.2, "across the plane": 142.3}, "electronic_permittivity_r2scan": 4.48, "share_of_exact_exchange": 0.223, "orbitals_of_the_edges_r2scan": {"valence": {"O 2p": 0.937, "In 4d": 0.052, "La 4f": 0.008}, "conduction": {"O 2s": 0.246, "O 2p": 0.161, "In 5s": 0.34, "La 5s": 0.021, "La 6s": 0.221, "La 4f": 0.008}}, "gap_eV": {"r²SCAN": 3.483, "HSE06": 4.299, "dielectric-dependent hybrid": 4.78, "that hybrid with spin–orbit coupling": 4.78}, "structure_before_relaxing_A": {"symbols": ["O", "O", "O", "O", "O", "O", "O", "O", "O", "O", "O", "O", "In", "In", "In", "In", "La", "La", "La", "La"], "cell": [[5.839, 0.0, 0.0], [0.0, 5.839, 0.0], [0.0, 0.0, 8.257]], "positions": [[1.313775, 1.605725, -0.20644], [4.233275, 1.313775, 0.20644], [1.605725, 4.525225, -0.20644], [4.525225, 4.233275, 0.20644], [0.291929, 0.0, 2.06425], [2.627571, 2.9195, 2.06425], [1.313775, 1.605725, 4.33494], [4.233275, 1.313775, 3.92206], [1.605725, 4.525225, 4.33494], [4.525225, 4.233275, 3.92206], [-0.291929, 0.0, 6.19275], [3.211429, 2.9195, 6.19275], [0.0, 0.0, 0.0], [2.9195, 2.9195, 0.0], [0.0, 0.0, 4.1285], [2.9195, 2.9195, 4.1285], [2.9195, 0.0, 2.06425], [0.0, 2.9195, 2.06425], [2.9195, 0.0, 6.19275], [0.0, 2.9195, 6.19275]]}, "structure_after_relaxing_A": {"symbols": ["O", "O", "O", "O", "O", "O", "O", "O", "O", "O", "O", "O", "In", "In", "In", "In", "La", "La", "La", "La"], "cell": [[5.839, 0.0, 0.0], [0.0, 5.839, 0.0], [0.0, 0.0, 8.254455]], "positions": [[1.163292, 1.755191, 7.760958], [4.082792, 1.164309, 0.493497], [1.756208, 4.674691, 7.760958], [4.675708, 4.083809, 0.493497], [0.657483, 0.253598, 2.063614], [2.262017, 3.173098, 2.063614], [1.163292, 1.755191, 4.620725], [4.082792, 1.164309, 3.63373], [1.756208, 4.674691, 4.620725], [4.675708, 4.083809, 3.63373], [5.181517, -0.253598, 6.190842], [3.576983, 2.665902, 6.190842], [0.0, 0.0, 0.0], [2.9195, 2.9195, 0.0], [0.0, 0.0, 4.127228], [2.9195, 2.9195, 4.127228], [2.993059, -0.274889, 2.063614], [-0.073559, 2.644611, 2.063614], [2.845941, 0.274889, 6.190842], [0.073559, 3.194389, 6.190842]]}}], "superlattice": {"thicknesses_A": {"La₀.₅Y₀.₅InO₃": 22.1, "LaInO₃": 26.8}, "atoms_held": [1, 3, 6, 8, 11, 14, 17, 20, 23, 26, 29, 31, 34, 36, 39, 42, 45, 48, 51, 53, 56, 59, 63, 66, 70, 73, 76, 79, 82, 85, 89, 92, 95, 98, 102, 105, 108, 111, 115, 118], "structure_before_relaxing_A": {"symbols": ["O", "O", "O", "O", "O", "O", "O", "O", "O", "O", "O", "O", "O", "O", "O", "O", "O", "O", "O", "O", "O", "O", "O", "O", "O", "O", "O", "O", "O", "O", "O", "O", "O", "In", "In", "In", "In", "In", "In", "In", "In", "In", "In", "In", "La", "La", "La", "Y", "Y", "Y", "La", "La", "Y", "Y", "Y", "O", "O", "O", "O", "O", "O", "O", "O", "O", "O", "O", "O", "O", "O", "O", "O", "O", "O", "O", "O", "O", "O", "O", "O", "O", "O", "O", "O", "O", "O", "O", "O", "O", "O", "O", "O", "O", "O", "O", "In", "In", "In", "In", "In", "In", "In", "In", "In", "In", "In", "In", "In", "La", "La", "La", "La", "La", "La", "La", "La", "La", "La", "La", "La", "La"], "cell": [[5.839, 0.0, 0.0], [0.0, 5.839, 0.0], [0.0, 0.0, 48.966167]], "positions": [[1.097205, 1.829619, 48.418889], [1.097205, 1.829619, 7.503336], [1.097205, 1.829619, 15.55395], [4.054745, 1.143091, 8.536404], [4.054745, 1.143091, 16.587018], [1.784255, 4.695909, 48.480377], [1.784255, 4.695909, 7.564824], [1.784255, 4.695909, 15.615438], [4.741795, 4.009381, 8.597892], [4.741795, 4.009381, 16.648506], [0.659525, 0.415564, 2.012653], [0.659525, 0.415564, 10.063267], [0.659525, 0.415564, 18.113881], [2.097197, 3.188089, 2.012653], [2.097197, 3.188089, 10.063267], [2.097197, 3.188089, 18.113881], [1.097205, 1.829619, 4.572585], [1.097205, 1.829619, 12.623199], [1.097205, 1.829619, 20.673813], [4.054745, 1.143091, 3.539517], [4.054745, 1.143091, 11.590131], [4.054745, 1.143091, 19.640745], [1.784255, 4.695909, 4.511097], [1.784255, 4.695909, 12.561711], [1.784255, 4.695909, 20.612325], [4.741795, 4.009381, 3.478029], [4.741795, 4.009381, 11.528643], [4.741795, 4.009381, 19.579257], [5.179475, 5.423436, 6.03796], [5.179475, 5.423436, 14.088574], [3.741803, 2.650911, 6.03796], [3.741803, 2.650911, 14.088574], [3.741803, 2.650911, 22.139188], [0.0, 0.0, 0.0], [0.0, 0.0, 8.050614], [0.0, 0.0, 16.101228], [2.9195, 2.9195, 8.050614], [2.9195, 2.9195, 16.101228], [0.0, 0.0, 4.025307], [0.0, 0.0, 12.075921], [0.0, 0.0, 20.126535], [2.9195, 2.9195, 4.025307], [2.9195, 2.9195, 12.075921], [2.9195, 2.9195, 20.126535], [2.972176, 5.530555, 2.012653], [2.972176, 5.530555, 10.063267], [2.972176, 5.530555, 18.113881], [5.750805, 2.6081, 2.012653], [5.750805, 2.6081, 10.063267], [5.750805, 2.6081, 18.113881], [2.866824, 0.308445, 6.03796], [2.866824, 0.308445, 14.088574], [0.088195, 3.2309, 6.03796], [0.088195, 3.2309, 14.088574], [0.088195, 3.2309, 22.139188], [1.163292, 1.755191, 23.709305], [1.163292, 1.755191, 31.96376], [1.163292, 1.755191, 40.218215], [4.082792, 1.164309, 24.696299], [4.082792, 1.164309, 32.950754], [4.082792, 1.164309, 41.205209], [4.082792, 1.164309, 0.493497], [1.756208, 4.674691, 23.709305], [1.756208, 4.674691, 31.96376], [1.756208, 4.674691, 40.218215], [4.675708, 4.083809, 24.696299], [4.675708, 4.083809, 32.950754], [4.675708, 4.083809, 41.205209], [4.675708, 4.083809, 0.493497], [0.657483, 0.253598, 26.266416], [0.657483, 0.253598, 34.520871], [0.657483, 0.253598, 42.775326], [2.262017, 3.173098, 26.266416], [2.262017, 3.173098, 34.520871], [2.262017, 3.173098, 42.775326], [1.163292, 1.755191, 28.823527], [1.163292, 1.755191, 37.077982], [1.163292, 1.755191, 45.332437], [4.082792, 1.164309, 27.836532], [4.082792, 1.164309, 36.090987], [4.082792, 1.164309, 44.345442], [1.756208, 4.674691, 28.823527], [1.756208, 4.674691, 37.077982], [1.756208, 4.674691, 45.332437], [4.675708, 4.083809, 27.836532], [4.675708, 4.083809, 36.090987], [4.675708, 4.083809, 44.345442], [5.181517, 5.585402, 22.139189], [5.181517, 5.585402, 30.393644], [5.181517, 5.585402, 38.648099], [5.181517, 5.585402, 46.902554], [3.576983, 2.665902, 30.393644], [3.576983, 2.665902, 38.648099], [3.576983, 2.665902, 46.902554], [0.0, 0.0, 24.202802], [0.0, 0.0, 32.457257], [0.0, 0.0, 40.711712], [2.9195, 2.9195, 24.202802], [2.9195, 2.9195, 32.457257], [2.9195, 2.9195, 40.711712], [2.9195, 2.9195, -0.0], [0.0, 0.0, 28.33003], [0.0, 0.0, 36.584485], [0.0, 0.0, 44.83894], [2.9195, 2.9195, 28.33003], [2.9195, 2.9195, 36.584485], [2.9195, 2.9195, 44.83894], [2.993059, 5.564111, 26.266416], [2.993059, 5.564111, 34.520871], [2.993059, 5.564111, 42.775326], [5.765441, 2.644611, 26.266416], [5.765441, 2.644611, 34.520871], [5.765441, 2.644611, 42.775326], [2.845941, 0.274889, 22.139189], [2.845941, 0.274889, 30.393644], [2.845941, 0.274889, 38.648099], [2.845941, 0.274889, 46.902554], [0.073559, 3.194389, 30.393644], [0.073559, 3.194389, 38.648099], [0.073559, 3.194389, 46.902554]]}, "structure_after_relaxing_A": {"symbols": ["O", "O", "O", "O", "O", "O", "O", "O", "O", "O", "O", "O", "O", "O", "O", "O", "O", "O", "O", "O", "O", "O", "O", "O", "O", "O", "O", "O", "O", "O", "O", "O", "O", "In", "In", "In", "In", "In", "In", "In", "In", "In", "In", "In", "La", "La", "La", "Y", "Y", "Y", "La", "La", "Y", "Y", "Y", "O", "O", "O", "O", "O", "O", "O", "O", "O", "O", "O", "O", "O", "O", "O", "O", "O", "O", "O", "O", "O", "O", "O", "O", "O", "O", "O", "O", "O", "O", "O", "O", "O", "O", "O", "O", "O", "O", "O", "In", "In", "In", "In", "In", "In", "In", "In", "In", "In", "In", "In", "In", "La", "La", "La", "La", "La", "La", "La", "La", "La", "La", "La", "La", "La"], "cell": [[5.839, 0.0, 0.0], [0.0, 5.839, 0.0], [0.0, 0.0, 48.966167]], "positions": [[1.216295, 1.727653, 48.408863], [1.097205, 1.829619, 7.503336], [1.093961, 1.832127, 15.558701], [4.054745, 1.143091, 8.536404], [4.053376, 1.140987, 16.589315], [1.841905, 4.717823, 48.495478], [1.784255, 4.695909, 7.564824], [1.781755, 4.694102, 15.61879], [4.741795, 4.009381, 8.597892], [4.737758, 4.013248, 16.66026], [0.678344, 0.408818, 2.029507], [0.659525, 0.415564, 10.063267], [0.667195, 0.417838, 18.124427], [2.088149, 3.193522, 2.003034], [2.097197, 3.188089, 10.063267], [2.10403, 3.185726, 18.132158], [1.072034, 1.841427, 4.564967], [1.097205, 1.829619, 12.623199], [1.138526, 1.808655, 20.726675], [4.040826, 1.143757, 3.54643], [4.054745, 1.143091, 11.590131], [4.081011, 1.154706, 19.636446], [1.762066, 4.687911, 4.527986], [1.784255, 4.695909, 12.561711], [1.801346, 4.697326, 20.623297], [4.705503, 4.029337, 3.448343], [4.741795, 4.009381, 11.528643], [4.768425, 3.999924, 19.601736], [5.17155, 5.422162, 6.039129], [5.179475, 5.423436, 14.088574], [3.736103, 2.653632, 6.033213], [3.741803, 2.650911, 14.088574], [3.752354, 2.646516, 22.172881], [0.03173, -0.010831, 0.005395], [0.0, 0.0, 8.050614], [0.000546, 0.00053, 16.106871], [2.9195, 2.9195, 8.050614], [2.918324, 2.919409, 16.109057], [-0.008045, -0.002199, 4.027043], [0.0, 0.0, 12.075921], [0.010249, 0.002945, 20.141771], [2.902265, 2.926586, 4.02056], [2.9195, 2.9195, 12.075921], [2.938846, 2.913035, 20.149407], [2.980206, 5.545634, 1.985073], [2.972176, 5.530555, 10.063267], [2.976165, 5.531402, 18.131796], [5.728667, 2.593605, 2.030886], [5.750805, 2.6081, 10.063267], [5.750482, 2.608377, 18.115682], [2.864908, 0.309338, 6.031893], [2.866824, 0.308445, 14.088574], [0.08812, 3.23298, 6.047267], [0.088195, 3.2309, 14.088574], [0.113374, 3.24424, 22.145508], [1.061137, 1.831649, 23.672689], [1.163292, 1.755191, 31.96376], [1.164066, 1.753837, 40.217964], [3.999, 1.122294, 24.6541], [4.082792, 1.164309, 32.950754], [4.08303, 1.164879, 41.206977], [4.159006, 1.21405, 0.540501], [1.680646, 4.624311, 23.636409], [1.756208, 4.674691, 31.96376], [1.757847, 4.675484, 40.219184], [4.623043, 4.112349, 24.740821], [4.675708, 4.083809, 32.950754], [4.67782, 4.081793, 41.203878], [4.780114, 4.006399, 0.505746], [0.646953, 0.258654, 26.233248], [0.657483, 0.253598, 34.520871], [0.651963, 0.251307, 42.775731], [2.251918, 3.167913, 26.255072], [2.262017, 3.173098, 34.520871], [2.261321, 3.172388, 42.771411], [1.174852, 1.747828, 28.822066], [1.163292, 1.755191, 37.077982], [1.148879, 1.764648, 45.310268], [4.092739, 1.168145, 27.826988], [4.082792, 1.164309, 36.090987], [4.068307, 1.15596, 44.359508], [1.768238, 4.680768, 28.803758], [1.756208, 4.674691, 37.077982], [1.748859, 4.673826, 45.325555], [4.687277, 4.077545, 27.842459], [4.675708, 4.083809, 36.090987], [4.665437, 4.089757, 44.339683], [5.164164, 5.431371, 22.145238], [5.187363, 5.586989, 30.387231], [5.181517, 5.585402, 38.648099], [5.192977, 5.581211, 46.918984], [3.577861, 2.666107, 30.390673], [3.576983, 2.665902, 38.648099], [3.587044, 2.672262, 46.897352], [-0.029896, 0.010121, 24.175879], [0.0, 0.0, 32.457257], [-0.000745, -0.000578, 40.711945], [2.908232, 2.92839, 24.17535], [2.9195, 2.9195, 32.457257], [2.920504, 2.919063, 40.710353], [2.931701, 2.909696, 0.006007], [0.005735, 0.002916, 28.316691], [0.0, 0.0, 36.584485], [-0.00585, -0.003023, 44.841018], [2.922905, 2.914323, 28.322014], [2.9195, 2.9195, 36.584485], [2.915992, 2.924719, 44.835478], [2.992889, 5.551482, 26.286834], [2.993059, 5.564111, 34.520871], [2.989478, 5.563252, 42.770019], [5.764487, 2.656833, 26.233856], [5.765441, 2.644611, 34.520871], [5.767482, 2.644075, 42.779895], [2.860377, 0.292227, 22.189622], [2.848392, 0.274576, 30.394186], [2.845941, 0.274889, 38.648099], [2.848492, 0.288234, 46.864813], [0.073106, 3.193722, 30.384291], [0.073559, 3.194389, 38.648099], [0.073456, 3.182722, 46.918893]]}}, "run_times": ["r²SCAN relaxation of a strained layer in the DFT code, 4 runs (20 atoms): 38 to 165 s each on 16 vCPUs (AMD EPYC, Intel Xeon).", "r²SCAN bands and permittivity of a strained layer in the DFT code, 2 runs (20 atoms): 61 to 136 s each on 16 vCPUs (AMD EPYC, Intel Xeon).", "r²SCAN, HSE06, dielectric-dependent hybrid and spin–orbit levels of a strained layer in the DFT code, 2 runs (20 atoms): 228 to 256 s each on 16 vCPUs (AMD EPYC, Intel Xeon).", "r²SCAN relaxation of the superlattice (120 atoms): 241 s on 16 vCPUs (Intel Xeon)."]}